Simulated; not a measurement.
{"formula": "Sn2I3Cl", "space_group": "C2/m", "property": "Bader charges", "method": {"name": "r²SCAN+rVV10, with Bader's analysis of the density", "program": "our DFT code", "known_error": "In our tests on over 100 crystals, our DFT code's and VASP's mean charges of an element differed by 0.01 e in the median, and by about 0.3 e at most, in perchlorates, where our DFT code's match a calculation with all the electrons."}, "notes": ["A Bader charge is not an oxidation state: in a salt it's usually smaller, and in an alloy it also counts how the atoms share the space.", "Our own script averages the atoms' charges, and gives any maximum of the density on a bond between two like atoms of a non-metal or metalloid to those atoms.", "The values leave out spin–orbit coupling.", "The remaining notes are on the crystal's structure and ground state.", "The gap of a halide in r²SCAN+rVV10 is typically 25 to 35% too narrow, by our tests.", "With spin–orbit coupling a gap in r²SCAN+rVV10 is usually too narrow, so it needn't be nearer the real one than the gap without."], "values": {"mean_charges_e": {"Sn": 1.08, "I": -0.48, "Cl": -0.72}, "mean_basin_volumes_Å3": {"Sn": 24.8, "I": 45.9, "Cl": 30.3}}, "structure": {"cell": {"a": 17.898, "b": 4.433, "c": 12.472, "beta": 117.29}, "sites": [["Sn", "4i", 0.1155, 0, 0.4318], ["Sn", "4i", 0.3697, 0, 0.1724], ["I", "4i", 0.1492, 0, 0.0128], ["I", "4i", 0.2692, 0, 0.3761], ["I", "4i", 0.4452, 0, 0.7762], ["Cl", "4i", 0.0686, 0, 0.6528]], "relaxed_in": "r²SCAN+rVV10", "starting_structure": "a calculated one from the Alexandria database"}, "ground_state": {"method": "r²SCAN+rVV10", "program": "our DFT code", "energy_above_hull_meV_per_atom": 32, "magnetic_order": "none"}, "run_times": {"this_property": ["Our DFT code, r²SCAN+rVV10 single point with Bader charges (12 atoms, 108 k-points): 30 s on 16 vCPUs (Intel Xeon)."]}}